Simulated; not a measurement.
{"formula": "ZnGeP2", "space_group": "I-42d", "property": "how the gap and the moments change with volume and pressure", "method": {"name": "a calculation under pressure, starting from the crystal as relaxed in RPBE", "program": "our DFT code", "run_in": "RPBE", "as_run": ["Our DFT code calculated the response to pressure, in RPBE."], "in_general": "The crystal is held at 2% less and more volume, or 1% if its gap is narrow, with its shape and atoms relaxed, in the ground state's own method and magnetic order. The gap is that method's own, and not a hybrid's. No slope counts where the two sides differ widely, as when another band edge or spin state takes over. Our DFT code or VASP gives each cell's forces, stress, moments and levels. Our DFT code relaxes the atoms, and our own scripts do so for VASP, whose stress they correct for its cutoff. They also choose the cells and take differences."}, "notes": ["Our DFT code calculated the response to pressure, in RPBE.", "These calculations were built for searches that have targets. A number that is said to meet or count for no target, or not to be judged, is one that we don't rely on."], "values": {"gap's_slope_with_the_logarithm_of_the_volume_in_eV": null, "gap's_slope_with_pressure_in_meV_per_GPa": null, "least_direct_gap's_slope_with_the_logarithm_of_the_volume_in_eV": -6.64, "growth_of_the_moments_for_1%_more_volume_in_%": null, "bulk_modulus_under_hydrostatic_pressure_in_GPa": 68}, "structure": {"cell": {"a": 5.554, "c": 10.935}, "sites": [["Zn", "4a", 0, 0, 0], ["Ge", "4b", 0, 0, 0.5], ["P", "8d", 0.2548, 0.25, 0.125]], "relaxed_in": "RPBE", "starting_structure": "a measured one from the Crystallography Open Database"}, "notes_on_the_results": {"notes": ["Under pressure: with 2% less and more volume (steps of 0.02 in ln V), and the shape and atoms relaxed, the pressure changes by +1.43 and −1.30 GPa, which is a bulk modulus of 68.2 GPa. Each 1% of volume changes a by 0.34% and c by 0.32%.", "The RPBE gap changes by +116 meV when squeezed and by −131 meV when stretched. Those make no single slope, as the bottom of the conduction bands moves to another k-point when squeezed. The squeezed side alone gives a dE/d ln V of −5.81 eV and the stretched side −6.56, and neither counts for a target.", "The least direct gap changes by +134 meV when squeezed and by −131 meV when stretched, so its dE/d ln V is −6.64 eV and its dE/dP is 97.4 meV per GPa."]}, "run_times": {"this_calculation": ["Our DFT code, RPBE relaxation in a fixed cell, 5 runs (8 atoms, 245 k-points): from 6 s (1 step) to 56 s (2 steps) on 4 vCPUs (Intel Xeon), summing to 2.0 min.", "Our DFT code, RPBE single point with band energies, 3 runs (8 atoms, bands at 40 k-points): from 17 s (75 k-points) to 38 s (147 k-points) on 4 vCPUs (Intel Xeon), summing to 87 s.", "Together these used 14 vCPU-minutes."]}}